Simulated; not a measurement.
{"material": "amorphous Si₆₉N₁₆H₁₅ at 2.211 g/cm³", "nominal_atomic_percent": {"H": 15.0, "N": 16.0, "Si": 69.0}, "how_its_cells_were_made": "Learned potentials (NEPs) cooled 6 melts of about 110 atoms (starting temperature 2600 to 3100 K) at 6.2 to 22 K/ps, at the stated density. Of several coolings of each, the amorphous one of lowest energy was annealed by the learned potential PET-MAD. The amorphous ones were 6 from NEP89. VASP, in r²SCAN+rVV10 without spin, then relaxed each glass's atoms at 0 K. Springs hindered gas molecules from forming while it was hot, and where there is Si they also hinder any O from bonding to C or H. The density is an input. So fast a quench leaves far more dangling bonds than a real film has, and the composition may really crystallise or unmix.", "cells": 6, "density": {"method": "It's an input.", "g_per_cm3": 2.21}, "pressure": {"method": "The static pressure at that density, in r²SCAN+rVV10 by our DFT code.", "known_error": "It was within 1.5 GPa of VASP's in 19 films. It depends on the quench, and isn't a prediction of a deposited film's stress.", "gpa": -1.0}, "thermal_conductivity": {"method": "Calculated by the harmonic theory of Allen and Feldman, in r²SCAN+rVV10 without spin, by our plane-wave PAW DFT code. That relaxed each cell's atoms again at its volume, to 0.003 eV/Å, and found its force constants by perturbation theory, at 500 eV and the k-point (¼, ¼, ¼). They were interpolated to 4×4×4 wavevectors, with the long-ranged forces of the Born charges. Those forces are left out in cells 2, 3, 4, 5 and 6, where the filled and empty levels at that k-point, which may be a defect's, lie within 0.5 eV, and the levels there are smeared by 0.05 eV. A mode's diffusivity sums its couplings to the others by the heat flux, and we gave that sum's delta function a Gaussian's standard deviation of 1.2 meV, which is four spacings of the lower half of the modes. The modes have Bose–Einstein statistics, and the structure is frozen at every temperature. Anharmonicity, the long free paths of sound waves, any electrons' heat and a film's interfaces are left out.", "known_error": "It failed its check, and can read far too low. For 17 films of silicon nitride, silicon and carbon at room temperature, it gave a median 0.7 of the measured value, and 0.4 to 1.0 for eight in ten. It told them apart no better than one constant does. Hydrogenated silicon came out at a third of the measured value, and a bulk diamond-like carbon at under a tenth. Three carbon films read 0.8 to 1.5 at room temperature, and 0.4 to 0.9 at 100 K.", "numerical_tests": "In tests on ten networks' cells, more k-points moved the value at 300 K by 1% or less, and the Born charges' forces by up to 3%. Twice the atoms raised silicon's by 11%. VASP's force constants, with our own sum, agreed within about 1% in one cell.", "cautions": ["Some of these results are doubtful; see the notes after them."], "at_300_k_w_per_m_k": 0.64, "its_standard_error_over_the_cells": 0.01, "by_cell_at_300_k_w_per_m_k": {"1": 0.631, "2": 0.676, "3": 0.659, "4": 0.594, "5": 0.641, "6": 0.637}, "thermal_diffusivity_at_300_k_mm2_per_s": 0.373, "by_temperature_w_per_m_k": {"100 K": 0.37, "150 K": 0.494, "200 K": 0.567, "250 K": 0.611, "300 K": 0.64, "400 K": 0.672, "500 K": 0.689, "600 K": 0.699}, "notes_on_the_results": {"cautions": ["In every cell, halving or doubling the Gaussian changes the value at 100 K by 11 to 15%."]}}, "minimum_thermal_conductivity": {"method": "Cahill and Pohl's formula, for comparison, with the speeds of sound from Voigt's averages of VASP's r²SCAN+rVV10 elastic constants. For those a learned potential proposed how the ions follow a strain.", "known_error": "For 17 films, the value at 300 K was a median 0.75 of the measured one, and 0.55 to 1.5 for eight in ten. It told them apart no better than one constant does.", "longitudinal_and_transverse_speeds_km_per_s": [7.33, 4.32], "at_300_k_w_per_m_k": 1.1, "at_high_temperature_w_per_m_k": 1.4}, "thermodynamics": {"method": "Our harmonic sums over the same r²SCAN+rVV10 modes of our DFT code, at constant volume.", "known_error": "They weren't checked against measurements. They leave out anharmonicity, expansion, the glass transition and the configurational entropy.", "heat_capacity_j_per_g_k": {"100 K": 0.282, "150 K": 0.454, "200 K": 0.592, "250 K": 0.697, "300 K": 0.776, "400 K": 0.882, "500 K": 0.947, "600 K": 0.99}, "vibrational_entropy_at_300_k_j_per_k_and_mole_of_atoms": 16.0, "zero_point_energy_mev_per_atom": 94.8}, "vibrations": {"method": "Our sums over the same harmonic r²SCAN+rVV10 modes and Allen–Feldman diffusivities of our DFT code, with the cells pooled. A participation ratio is 1 where all atoms share a mode's energy equally.", "known_error": "They weren't checked against measurements. In four cells of various glasses, VASP's wavenumbers agreed within about 5 cm⁻¹ (root mean square). So small a cell describes the lowest band poorly, and overstates a localised mode's participation ratio.", "columns": ["per cent of the modes", "their mean diffusivity in mm²/s", "per cent of the conductivity at 300 K", "their mean participation ratio at Γ", "per cent of the infrared intensity at Γ, by the Born charges of cell 1"], "by_wavenumber_per_cm": {"0 to 200": [22.1, 0.678, 57.3, 0.42, 2.2], "200 to 400": [27.7, 0.369, 34.3, 0.41, 5.2], "400 to 600": [25.6, 0.111, 7.7, 0.24, 11.7], "600 to 800": [9.6, 0.027, 0.4, 0.06, 28.9], "800 to 1000": [8.7, 0.033, 0.3, 0.07, 40.3], "1000 to 1200": [1.3, 0.005, 0.0, 0.03, 3.6], "1400 to 1600": [0.1, 0.0, 0.0, 0.01, 0.0], "1600 to 1800": [0.1, 0.0, 0.0, 0.01, 0.0], "1800 to 2000": [0.1, 0.0, 0.0, 0.01, 1.1], "2000 to 2200": [3.4, 0.002, 0.0, 0.01, 5.2], "2200 to 2400": [0.9, 0.001, 0.0, 0.01, 0.0], "3200 to 3400": [0.1, 0.0, 0.0, 0.01, 1.4], "3400 to 3600": [0.4, 0.0, 0.0, 0.01, 0.4]}}, "run_times": ["r²SCAN+rVV10 relaxation, perturbation theory with a field and Allen–Feldman sums in our DFT code (110 atoms): 1,696 s on 16 vCPUs (AMD EPYC).", "r²SCAN+rVV10 relaxation, perturbation theory and Allen–Feldman sums in our DFT code, 5 runs (109 to 110 atoms): 743 to 1,663 s each on 16 vCPUs (AMD EPYC)."]}